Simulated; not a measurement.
{"title": "A matched pair for the selective deposition of Mo: MoO₂Cl₂, with SiMe₂(NMe₂)₂ as the inhibitor, on oxidised TiN and on HfO₂", "precursor": "MoO₂Cl₂ [dichlorodioxomolybdenum]", "inhibitor": "SiMe₂(NMe₂)₂ [bis(dimethylamino)dimethylsilane]", "co-reactant": "H₂ [hydrogen]", "series": ["Selective deposition: MoO₂Cl₂ [dichlorodioxomolybdenum], after SiMe₂(NMe₂)₂ [bis(dimethylamino)dimethylsilane], on two surfaces. The first is each member in turn, and the second is amorphous HfO₂ with 6.7 OH per nm²", "Selective deposition: MoO₂Cl₂ [dichlorodioxomolybdenum], after each inhibitor, on two surfaces. The first is TiN(111), with a full layer of O in the places of the next N, and H on one O in three, and the second is amorphous HfO₂ with 6.7 OH per nm²"], "method": "Plane-wave PAW DFT, on periodic slabs. Learned potentials quenched any glass and proposed the poses and paths, and r²SCAN+rVV10 refined the lowest, so it gives the structures, bond lengths and charges. The other functionals' energies are single points on those structures, with hybrids only where the slab has a gap. A lower pose or path may exist, and only a few sorts of first reaction were searched. On a layer those were up to three sorts at what is left of the surface, and one attack on the inhibitor.", "known_errors": "Such calculations failed our test of whether they predict a measured selectivity. A kinetic rule, which we fixed beforehand, turned their energies into a call of growth on one surface, on the other, or with no selectivity. It was right for 22 of 50 published cases (44%), where always saying “no selectivity” is right for 25. Of the 25 selective cases it got 6 and had 3 backwards, and it called 9 of the other 25 selective. Where all the functionals agreed it was right for 19 of 38. On 24 further cases it got 11, as does that same guess. This tests the slabs, the energies and that rule together, and says nothing of any one energy's accuracy. The simpler comparisons of rates that are given here weren't tested themselves, and neither they nor the methods' agreement should be read as a forecast of whether or where a film grows. Each surface is one small, ideal patch, which is taken to stay as it is. A rate is that of the most reactive site that was found, however scarce, so a face with few such sites can seem as reactive as one with many. Steps, grain boundaries, dirt, later reactions, the precursor's decomposition in the gas and the growth of nuclei are left out, so a ratio of first steps' rates isn't a film's selectivity. This method's transition states missed our check against measurements: r²SCAN+rVV10 put 18 of 19, mostly of small molecules on silicon and metals, lower against the gas than experiments do, and was off by 0.38 eV on average (76% of their mean size, or 3.7 decades in a rate at 250 °C), and rev-vdW-DF2 by 0.30 eV (59%). A second check judged r²SCAN+rVV10's mean errors by pass marks that we fixed beforehand. Its measurements are mostly of small molecules, and its desorptions mostly of weakly bound ones, near 200 K. The 55 free-energy barriers to desorption from metals were 22% off, mostly too high, which passes, but is no better than guessing one value for all (rev-vdW-DF2 was 30% off, mostly too low, and misses). Without Au and Ag r²SCAN+rVV10's error is 32%, which would miss. The 31 on bare oxides and graphite were 18% off, which passes (rev-vdW-DF2 was 29% off, and misses). The 20 prefactors of desorption were 1.5 decades off, mostly too high, which only just passes, but is no better than guessing one value for all. The 16 free-energy barriers to a first reaction on metals were 26% off, mostly too low, which misses (rev-vdW-DF2 was 26% off, mostly too low, and misses). The 14 free-energy barriers to a layer's decomposition on metals were 51% off, mostly too high, which misses, and is no better than guessing one value for all (rev-vdW-DF2 was 50% off, and misses). The worst was four times too high, in a perfect layer that left its fragments no free site, and 3 more layers gave no value. The 10 chances that a precursor reacts at a collision were 4.2 decades off, too high in 8, which misses, and is no better than guessing one value for all (rev-vdW-DF2 was 4.0 decades off, too high in 8, and misses). About half of those references are our estimates from the dose that saturates a face, whereas the calculation is for its best site. The 12 chances that H₂ or CH₄ reacts at a collision with a metal were 1.6 decades off, too high in 12, which passes (rev-vdW-DF2 was 1.0 decades off, too high in 10, and passes). The 43 full layers' densities were 27% off, which misses. On metals the outcome was right for 42 of 43 molecules that react on heating, and 18 of 27 that leave whole, which misses. Another 5 of its slowest cases hadn't ended. No rate was checked for a precursor of Mo, Ru or Hf, on a native oxide, or for any precursor on a layer. Our oxidised TiN ends in a closed, ordered layer, in which each O is bonded to three Ti, with no terminal OH or open Ti. In r²SCAN+rVV10 at 250 °C, eight inhibitors reacted 3 to 26 decades more slowly on it than on our amorphous TiO₂, so a real, disordered oxide on TiN may be far more reactive.", "definitions": "Energies are electronic ones, in eV, with no zero-point term. A binding energy, a top and a reaction energy count from the surface and the molecule apart, and are negative where they lie lower. A reaction's top is its highest saddle, or what stands in for one, and its products may lie higher still. Its barrier is that top above the whole molecule's bound state, as it's given. No barrier was searched between that state and the gas or a path's start, so the desorption barrier is taken as the binding's size. A reaction's values are those of the site where its path was followed, and its product may lie lower at another. A table of the fastest reaction's rates takes each method's own fastest at each temperature. But on a layer each reaction's way in from the gas was followed too, and gives the top where it's the harder step. A layer's loss counts from the intact layer, with any co-reactant apart. It's that of one of the better-held molecules, so a weaker one may go sooner, and the last ones later. A method that has no value for it is given r²SCAN+rVV10's in the fates. Those and the uptakes are a freshly dosed layer's, before any co-reactant. A star marks what is bound to the surface, and ·H a molecule or ligand that has taken up a hydrogen.", "rates": {"about": "Rates are by transition-state theory, from each named method's energies on r²SCAN+rVV10's structures, with a value for each temperature. The spread is the range of the methods' logarithms. rev-vdW-DF2 and optB88-vdW are close kin, so their agreement shows little. Gases are ideal, with their translation, rigid rotation, symmetry number and spin. Calculated vibrations are r²SCAN+rVV10's harmonic ones, of the whole molecule and of the surface's light atoms that it engages. A small imaginary one counts as real, and any under 50 cm⁻¹ is raised to that. Vibrations from the clean face are r²SCAN+rVV10's harmonic ones for the same sort of state without the inhibitor, so they leave out any entropy that crowding takes. Estimated vibrations come from a rule of ours, which turns a gas's rigid motions into soft vibrations and is fitted to calculated ones, so their prefactors are only typical ones. On 919 calculated states, most of them outside that fit, it misses the free energy's thermal part by 12% on average (about 13-fold in a rate at 280 °C), and by far more with bulky ligands, so it's shifted to match a like calculated state where there is one. Every site is taken to cover 0.2 nm², to match the calculated one, to ignore its neighbours and to trap each molecule that strikes it while it's empty. Desorption follows from that by detailed balance. “At once” marks a constant over kT/h, about 10¹³ s⁻¹, where this theory fails and no spread is given. A reaction's rate is how fast an unreacted site is converted for good, if that were its only reaction. A product can fall back until its by-product leaves, or until a further step uses it up, which is assumed to take a second. Only the time that a site spends unreacted is counted, so a rate can exceed that step's. A reaction with no barrier, whose product lies below the bound molecule, is taken straight from the gas, with no wait as that molecule, so its rate is an upper limit. A layer's group that leaves as a molecule counts as lost only once it's in the gas. The rate includes the wait for a molecule, so it can't exceed the collisions, and methods that all reach that limit may still differ on the barrier. Tunnelling, other conformers and a weakly bound molecule's free gliding are left out, so the spread isn't the whole error. These are single steps on an ideal face, and not rates of growth.", "celsius": [250, 400, 550], "pressures_Pa": {"precursor": 10, "inhibitor": 100, "co-reactant": 100}}, "surfaces": {"oxidised TiN": {"is": "TiN(111), with a full layer of O in the places of the next N, and H on one O in three", "note": "The full, ordered layer is an idealised ending.", "work_function_eV": {"r²SCAN+rVV10": 3.53}}, "HfO₂": {"is": "amorphous HfO₂ with 6.7 OH per nm²", "note": "This is one patch of 1.2 nm² of one glass, whose sites differ from each other and from other patches'.", "slab's_band_edges_from_the_vacuum_eV": {"r²SCAN+rVV10": {"highest_filled": -5.69, "lowest_empty": -1.4}, "HSE06-D3(BJ)": {"highest_filled": -6.39, "lowest_empty": -1.07}}}}, "precursor_on_the_clean_surfaces": {"oxidised TiN": {"cell": "0.93 nm², 112 atoms before the gas, 3×3 k-points and 540 eV", "doubts": ["Some of these results are doubtful; see the notes after them."], "whole_molecule": {"held_by": "its charge, as an ion, with 2 hydrogen bonds between its O and the face's H and 1 hydrogen bond between its Cl and the face's H", "shortest_distances_Å": {"its O to the face's H": 1.49, "its Cl to the face's H": 2.03}, "its_most_stretched_bond": "Mo–Cl, by 4%", "bader_charge_of_the_bound_molecule_e": -0.54, "binding_energy_eV": {"r²SCAN+rVV10": -1.23, "rev-vdW-DF2": -0.96, "optB88-vdW": -1.12, "spread": "0.27 eV (22%)"}, "vibrations": "calculated", "desorption": {"log10_prefactor_per_second_at_400_C": 17.3, "log10_rate_constant_per_second": {"r²SCAN+rVV10": [5.5, 8.1, 9.8], "rev-vdW-DF2": [8.1, 10.1, 11.4], "optB88-vdW": [6.6, 9.0, 10.5], "spread": [2.6, 2.0, 1.6]}}}, "fastest_reaction_by_r²SCAN+rVV10_at_400_C": {"equation": "O–H* + MoO₂Cl₂ → O–MoO₂Cl* + HCl", "sort": "exchange of its Cl with the face's O–H", "lengths_at_its_top_Å": {"O–H, parting": 1.56, "H–Cl, forming": 1.35, "Mo–O, forming": 1.94}, "reaction_energy_with_the_by_product_in_the_gas_eV": {"r²SCAN+rVV10": -0.31, "rev-vdW-DF2": -0.23, "optB88-vdW": -0.36, "spread": "0.13 eV (42%)"}, "desorption_barrier_of_the_by_product_eV": {"r²SCAN+rVV10": 0.49, "rev-vdW-DF2": 0.47, "optB88-vdW": 0.51, "spread": "0.04 eV (8%)"}, "vibrations": "calculated", "log10_prefactor_per_second_at_400_C": 12.8}, "other_reactions": [{"equation": "O–H* + MoO₂Cl₂ → O–MoOCl₂(OH)* (one of its paths)", "r²SCAN+rVV10": {"reaction_energy_eV": -1.49}, "notes_on_the_results": {"doubts": ["At 400 °C its product mostly falls back."]}}, {"equation": "O–H* + MoO₂Cl₂ → O–MoOCl₂(OH)* (one of its paths)", "doubts": ["Some of these results are doubtful; see the notes after them."], "r²SCAN+rVV10": {"reaction_energy_eV": -1.69}, "notes_on_the_results": {"doubts": ["At 400 °C its product mostly falls back.", "One of its bonds parts where no saddle was located, so its saddle is that of another stage."]}}], "notes_on_the_results": {"doubts": ["The bound molecule is an ion, with a Bader charge of -0.5 e and no bond to the face. Its periodic images repel it, so a lone one would bind more strongly."]}}, "HfO₂": {"cell": "1.19 nm², 105 atoms before the gas, 1×1 k-points and 540 eV", "doubts": ["Some of these results are doubtful; see the notes after them."], "whole_molecule": {"held_by": "2 bonds between its Mo and the face's O, 1 bond between its O and the face's Hf, 1 hydrogen bond between its Cl and the face's H and 1 hydrogen bond between its O and the face's H", "shortest_distances_Å": {"its Mo to the face's O": 2.07, "its O to the face's Hf": 2.21, "its Cl to the face's H": 2.14}, "its_most_stretched_bond": "Mo–Cl, by 9%", "bader_charge_of_the_bound_molecule_e": -0.22, "binding_energy_eV": {"r²SCAN+rVV10": -1.92, "rev-vdW-DF2": -1.5, "optB88-vdW": -1.7, "HSE06-D3(BJ)": -1.88, "ωB97M-V": -1.86, "spread": "0.42 eV (22%)"}, "vibrations": "calculated", "desorption": {"log10_prefactor_per_second_at_400_C": 18.1, "log10_rate_constant_per_second": {"r²SCAN+rVV10": [0.8, 4.7, 7.1], "rev-vdW-DF2": [4.8, 7.8, 9.7], "optB88-vdW": [3.0, 6.4, 8.5], "HSE06-D3(BJ)": [1.3, 5.0, 7.4], "ωB97M-V": [1.4, 5.1, 7.5], "spread": [4.0, 3.1, 2.6]}}}, "fastest_reaction_by_r²SCAN+rVV10_at_400_C": {"equation": "O–H* + MoO₂Cl₂ → O–MoO₂Cl* + HCl", "doubts": ["Some of these results are doubtful; see the notes after them."], "sort": "exchange of its Cl with the face's O–H", "lengths_at_its_top_Å": {"O–H, parting": 1.37, "H–Cl, forming": 1.44, "Mo–O, forming": 1.89}, "reaction_energy_with_the_by_product_in_the_gas_eV": {"r²SCAN+rVV10": -1.02, "rev-vdW-DF2": -0.77, "optB88-vdW": -0.89, "HSE06-D3(BJ)": -1.1, "ωB97M-V": -1.01, "spread": "0.33 eV (32%)"}, "the_same_with_the_product_settled_to_a_lower_form_which_the_rates_do_not_use_eV": {"r²SCAN+rVV10": -1.22, "rev-vdW-DF2": -0.93, "optB88-vdW": -1.05, "HSE06-D3(BJ)": -1.31, "ωB97M-V": -1.21, "spread": "0.38 eV (31%)"}, "desorption_barrier_of_the_by_product_eV": {"r²SCAN+rVV10": 0.36, "rev-vdW-DF2": 0.33, "optB88-vdW": 0.36, "HSE06-D3(BJ)": 0.38, "ωB97M-V": 0.28, "spread": "0.10 eV (28%)"}, "vibrations": "calculated", "log10_prefactor_per_second_at_400_C": 12.4, "notes_on_the_results": {"doubts": ["An approximate top stands in for its transition state, so its rate is rough.", "Its top is a saddle that a separate search of ours found, and wasn't converged again here."]}}, "other_reactions": [{"equation": "MoO₂Cl₂ → MoO₂Cl* + Cl*", "doubts": ["Some of these results are doubtful; see the notes after them."], "r²SCAN+rVV10": {"reaction_energy_eV": -1.87}, "notes_on_the_results": {"doubts": ["At 400 °C its product mostly falls back.", "One of its bonds parts where no saddle was located, so its saddle is that of another stage.", "Its saddle is very loose, or another motion's."]}}, {"equation": "O–H* + MoO₂Cl₂ → O–MoOCl₂(OH)*", "doubts": ["Some of these results are doubtful; see the notes after them."], "r²SCAN+rVV10": {"reaction_energy_eV": -1.96}, "notes_on_the_results": {"doubts": ["At 400 °C its product mostly falls back.", "Its reaction energy is that of a lower form of the product, to which no way was calculated."]}}], "notes_on_the_results": {"doubts": ["D3's coefficients for Mo switch near these structures, by a step of about 0.09 eV for each such atom, so HSE06-D3(BJ)'s values are less sure."]}}}, "inhibitor_on_the_clean_surfaces": {"oxidised TiN": {"cell": "0.93 nm², 112 atoms before the gas, 3×3 k-points and 540 eV", "whole_molecule": {"held_by": "1 hydrogen bond between its N and the face's H", "shortest_distances_Å": {"its N to the face's H": 1.51}, "its_most_stretched_bond": "Si–N, by 4%", "bader_charge_of_the_bound_molecule_e": 0.13, "binding_energy_eV": {"r²SCAN+rVV10": -1.2, "rev-vdW-DF2": -1.08, "optB88-vdW": -1.32, "spread": "0.24 eV (20%)"}, "vibrations": "calculated", "desorption": {"log10_prefactor_per_second_at_400_C": 18.6, "log10_rate_constant_per_second": {"r²SCAN+rVV10": [7.9, 10.3, 11.8], "rev-vdW-DF2": [9.0, 11.1, 12.5], "optB88-vdW": [6.7, 9.4, 11.0], "spread": [2.3, 1.7, 1.5]}}}, "fastest_reaction_by_r²SCAN+rVV10_at_400_C": {"equation": "O–H* + SiMe₂(NMe₂)₂ → O–SiMe₂(NMe₂)* + HNMe₂", "doubts": ["Some of these results are doubtful; see the notes after them."], "sort": "exchange of its NMe₂ with the face's O–H", "lengths_at_its_top_Å": {"O–H, parting": 1.35, "H–N, forming": 1.16, "Si–O, forming": 2.14}, "reaction_energy_with_the_by_product_in_the_gas_eV": {"r²SCAN+rVV10": -1.04, "rev-vdW-DF2": -0.93, "optB88-vdW": -1.13, "spread": "0.20 eV (19%)"}, "vibrations": "calculated and estimated", "log10_prefactor_per_second_at_400_C": 13.2, "notes_on_the_results": {"doubts": ["A constrained structure stands in for its transition state, so its rate is rough."]}}, "other_reactions": [{"equation": "SiMe₂(NMe₂)₂ → SiC₆H₁₈N₂(H)*, with what it took from the face in brackets", "r²SCAN+rVV10": {"reaction_energy_eV": -1.24}, "notes_on_the_results": {"doubts": ["No barrier was found.", "At 400 °C its product mostly falls back."]}}]}, "HfO₂": {"cell": "1.19 nm², 105 atoms before the gas, 1×1 k-points and 540 eV", "whole_molecule": {"held_by": "1 bond between its N and the face's Hf", "shortest_distances_Å": {"its N to the face's Hf": 2.64}, "its_most_stretched_bond": "Si–N, by 5%", "bader_charge_of_the_bound_molecule_e": 0.03, "binding_energy_eV": {"r²SCAN+rVV10": -1.23, "rev-vdW-DF2": -0.95, "optB88-vdW": -1.27, "HSE06-D3(BJ)": -1.35, "ωB97M-V": -1.39, "spread": "0.44 eV (36%)"}, "vibrations": "calculated", "desorption": {"log10_prefactor_per_second_at_400_C": 19.6, "log10_rate_constant_per_second": {"r²SCAN+rVV10": [9.3, 11.6, 13.1], "rev-vdW-DF2": [12.0, "at once", "at once"], "optB88-vdW": [9.0, 11.4, 12.9], "HSE06-D3(BJ)": [8.1, 10.7, 12.3], "ωB97M-V": [7.8, 10.5, 12.1], "spread": [4.2, null, null]}}}, "fastest_reaction_by_r²SCAN+rVV10_at_400_C": {"equation": "O–H* + SiMe₂(NMe₂)₂ → O–SiMe₂(NMe₂)* + HNMe₂", "sort": "exchange of its NMe₂ with the face's O–H", "lengths_at_its_top_Å": {"O–H, parting": 1.02, "H–N, forming": 1.61, "Si–O, forming": 2.42}, "reaction_energy_with_the_by_product_in_the_gas_eV": {"r²SCAN+rVV10": -1.39, "rev-vdW-DF2": -1.27, "optB88-vdW": -1.4, "HSE06-D3(BJ)": -1.47, "ωB97M-V": -1.35, "spread": "0.20 eV (14%)"}, "desorption_barrier_of_the_by_product_eV": {"r²SCAN+rVV10": 0.76, "rev-vdW-DF2": 0.74, "optB88-vdW": 0.87, "HSE06-D3(BJ)": 0.85, "ωB97M-V": 0.75, "spread": "0.13 eV (17%)"}, "vibrations": "calculated", "log10_prefactor_per_second_at_400_C": 10.9}, "other_reactions": [{"equation": "SiMe₂(NMe₂)₂ → SiMe₂(NMe₂)* + NMe₂*", "doubts": ["Some of these results are doubtful; see the notes after them."], "r²SCAN+rVV10": {"reaction_energy_eV": -0.83}, "notes_on_the_results": {"doubts": ["At 400 °C its product mostly falls back.", "Its reaction energy is that of a lower form of the product, to which no way was calculated."]}}]}}, "inhibitor_layers": {"oxidised TiN": {"form": "a layer of SiC₄H₁₂N from SiMe₂(NMe₂)₂, held by Si–O bonds, in place of some of the face's H (SiMe₂(NMe₂)₂ + H* → SiC₄H₁₂N* + C₂H₇N)", "doubts": ["Some of these results are doubtful; see the notes after them."], "molecules_in_the_cell": 3, "molecules_per_nm2": 1.8, "height_Å": 3.9, "bonds_to_the_face": {"Si–O": {"for_each_molecule": 1.0, "mean_Å": 1.66}}, "hydrogen_bonds": {"its N–H to the face's O": {"for_each_molecule": 0.7, "mean_Å": 1.42}}, "share_of_the_face_hidden_from_above": 0.78, "widest_opening_from_above_Å": 3.2, "widest_opening_with_one_missing_Å": 6.5, "face's_protons_left_in_the_cell": {"O–H": 2}, "energy_of_adding_the_first_eV": {"r²SCAN+rVV10": -1.94, "rev-vdW-DF2": -1.75, "optB88-vdW": -2.06, "spread": "0.31 eV (16%)"}, "notes_on_the_results": {"doubts": ["By r²SCAN+rVV10 this form wouldn't be taken up in 100 s at 100 Pa and then stay for a second, between 100 and 300 °C, so the layer may not form.", "A proton moved as the first molecule relaxed, so that its energy is that of SiC₄H₁₃N, and not quite its equation's."]}}, "HfO₂": {"form": "a layer of SiC₄H₁₂N from SiMe₂(NMe₂)₂, held by Si–O bonds, in place of some of the face's H (SiMe₂(NMe₂)₂ + H* → SiC₄H₁₂N* + C₂H₇N)", "molecules_in_the_cell": 2, "molecules_per_nm2": 1.7, "height_Å": 3.8, "bonds_to_the_face": {"Si–O": {"for_each_molecule": 1.0, "mean_Å": 1.63}}, "hydrogen_bonds": {"the face's O–H to its N": {"for_each_molecule": 1.0, "mean_Å": 1.73}}, "share_of_the_face_hidden_from_above": 0.65, "widest_opening_from_above_Å": 3.9, "widest_opening_with_one_missing_Å": 8.4, "face's_protons_left_in_the_cell": {"O–H": 6}, "energy_of_adding_the_first_eV": {"r²SCAN+rVV10": -1.39, "rev-vdW-DF2": -1.26, "optB88-vdW": -1.4, "HSE06-D3(BJ)": -1.47, "ωB97M-V": -1.35, "spread": "0.21 eV (15%)"}, "loss_by_heat": {"equation": "C₄H₁₂NOSi* + H* → C₄H₁₃NOSi", "note": "In r²SCAN+rVV10 its top is crossed far faster than this, and the rate is set by the escape of what leaves.", "reaction_energy_with_the_by_product_adsorbed_eV": {"r²SCAN+rVV10": 0.96, "rev-vdW-DF2": 1.02, "optB88-vdW": 0.99, "HSE06-D3(BJ)": 0.99, "ωB97M-V": 0.86, "spread": "0.16 eV (17%)"}, "reaction_energy_with_the_by_product_in_the_gas_eV": {"r²SCAN+rVV10": 2.64, "rev-vdW-DF2": 2.44, "optB88-vdW": 2.71, "HSE06-D3(BJ)": 2.67, "ωB97M-V": 2.68, "spread": "0.27 eV (10%)"}, "vibrations": "calculated", "log10_rate_per_molecule_per_second": {"r²SCAN+rVV10": [-5.6, -0.2, 3.3], "rev-vdW-DF2": [-3.6, 1.4, 4.4], "optB88-vdW": [-6.2, -0.6, 2.9], "HSE06-D3(BJ)": [-5.9, -0.3, 3.1], "ωB97M-V": [-6.0, -0.4, 3.1], "spread": [2.6, 2.0, 1.5]}}, "loss_by_H₂": {"equation": "C₄H₁₂NOSi* + H₂ → C₄H₁₃NOSi + H*", "reaction_energy_with_the_by_product_in_the_gas_eV": {"r²SCAN+rVV10": 2.49, "rev-vdW-DF2": 2.38, "optB88-vdW": 2.64, "HSE06-D3(BJ)": 2.46, "ωB97M-V": 2.4, "spread": "0.26 eV (10%)"}, "vibrations": "calculated", "log10_rate_per_molecule_per_second": {"r²SCAN+rVV10": [-14.7, -9.4, -6.4], "rev-vdW-DF2": [-13.7, -8.7, -6.2], "optB88-vdW": [-16.2, -10.5, -7.0], "HSE06-D3(BJ)": [-14.4, -9.1, -6.0], "ωB97M-V": [-13.8, -8.9, -6.4], "spread": [2.5, 1.8, 1.0]}}}}, "precursor_on_a_full_layer": {"oxidised TiN": "It wasn't calculated, since this layer isn't shown to stay at any of these temperatures, by any of the methods.", "HfO₂": {"note": "These take the layer as given, though r²SCAN+rVV10 doesn't show it to stay at 550 °C.", "cell": "1.19 nm², with 139 atoms in the slab and its layer, 1×1 k-points and a cutoff of 540 eV", "doubts": ["Some of these results are doubtful; see the notes after them."], "not_searched": ["The clean face's reaction O–H* + MoO₂Cl₂ → O–MoOCl₂(OH)* wasn't searched here."], "whole_molecule": {"held_by": "bonding of its Mo to the face's O, bonding of its O to the face's Hf and bonding of its Cl to the face's Hf", "shortest_distances_Å": {"its Mo to the face's O": 2.05, "its O to the face's Hf": 2.22}, "height_of_its_Mo_above_the_undisturbed_layer's_highest_heavy_atom_Å": -3.1, "bader_charge_of_the_bound_molecule_e": -0.25, "binding_energy_eV": {"r²SCAN+rVV10": -1.68, "rev-vdW-DF2": -1.36, "optB88-vdW": -1.65, "HSE06-D3(BJ)": -1.73, "spread": "0.37 eV (22%)"}, "vibrations": "estimated", "desorption": {"log10_prefactor_per_second_at_400_C": 18.8, "log10_rate_constant_per_second": {"r²SCAN+rVV10": [2.7, 6.3, 8.6], "rev-vdW-DF2": [5.8, 8.7, 10.6], "optB88-vdW": [3.0, 6.6, 8.8], "HSE06-D3(BJ)": [2.2, 6.0, 8.3], "spread": [3.6, 2.7, 2.3]}}}, "other_reactions": [{"equation": "MoO₂Cl₂ → MoO₂Cl* + Cl*", "doubts": ["Some of these results are doubtful; see the notes after them."], "notes_on_the_results": {"doubts": ["Its top is a constrained structure, and no saddle.", "At 400 °C its product mostly falls back.", "No top was located before its product, and none is given. A constrained structure beyond that product stands in for one in its rates, which would be about the same without it.", "Other bonds changed too, or an inhibitor was pushed up, and the energies include that."]}}, {"equation": "O–[C₄H₁₂NSi]* + MoO₂Cl₂ → O–MoOCl₂(O[C₄H₁₂NSi])*, where the inhibitor's group is in square brackets", "doubts": ["Some of these results are doubtful; see the notes after them."], "notes_on_the_results": {"doubts": ["Its saddle wasn't followed down to the reactants and the products."]}}], "notes_on_the_results": {"doubts": ["Other bonds changed too, or an inhibitor was pushed up, and the energies include that.", "D3's coefficients for Mo switch near these structures, by a step of about 0.13 eV for each such atom, so HSE06-D3(BJ)'s values are less sure."]}}}, "precursor_on_a_layer_with_one_molecule_missing": {"oxidised TiN": "It wasn't calculated, since this layer isn't shown to stay at any of these temperatures, by any of the methods.", "HfO₂": {"note": "These take the layer as given, though r²SCAN+rVV10 doesn't show it to stay at 550 °C.", "cell": "1.19 nm², with 122 atoms in the slab and its layer, 1×1 k-points and a cutoff of 540 eV", "doubts": ["Some of these results are doubtful; see the notes after them."], "not_searched": ["The clean face's reaction O–H* + MoO₂Cl₂ → O–MoOCl₂(OH)* wasn't searched here."], "whole_molecule": {"held_by": "bonding of its Mo to the face's O, bonding of its O to the face's Hf and bonding of its Cl to the face's Hf", "shortest_distances_Å": {"its Mo to the face's O": 2.06, "its O to the face's Hf": 2.21}, "height_of_its_Mo_above_the_undisturbed_layer's_highest_heavy_atom_Å": -3.0, "bader_charge_of_the_bound_molecule_e": -0.25, "binding_energy_eV": {"r²SCAN+rVV10": -1.54, "rev-vdW-DF2": -1.25, "optB88-vdW": -1.5, "HSE06-D3(BJ)": -1.58, "spread": "0.33 eV (21%)"}, "vibrations": "estimated", "desorption": {"log10_prefactor_per_second_at_400_C": 18.8, "log10_rate_constant_per_second": {"r²SCAN+rVV10": [4.1, 7.4, 9.5], "rev-vdW-DF2": [6.8, 9.5, 11.2], "optB88-vdW": [4.4, 7.7, 9.7], "HSE06-D3(BJ)": [3.7, 7.1, 9.2], "spread": [3.1, 2.4, 2.0]}}}, "other_reactions": [{"equation": "MoO₂Cl₂ → MoO₂Cl* + Cl*", "doubts": ["Some of these results are doubtful; see the notes after them."], "notes_on_the_results": {"doubts": ["Its top is a constrained structure, and no saddle.", "At 400 °C its product mostly falls back.", "No top was located before its product, and none is given. A constrained structure beyond that product stands in for one in its rates, which would be about the same without it."]}}, {"equation": "O–[C₄H₁₂NSi]* + MoO₂Cl₂ → O–MoO₂Cl* + [C₄H₁₂NSi]Cl, where the inhibitor's group is in square brackets", "r²SCAN+rVV10": {"reaction_energy_with_the_by_product_in_the_gas_eV": 0.17}}], "notes_on_the_results": {"doubts": ["Other bonds changed too, or an inhibitor was pushed up, and the energies include that.", "D3's coefficients for Mo switch near these structures, by a step of about 0.12 eV for each such atom, so HSE06-D3(BJ)'s values are less sure."]}}}, "comparison": {"about": "These are calculated steps on ideal slabs, and no forecast of whether or where a film grows, even where the methods agree. A rule that we built on such steps called 22 of 50 published cases of selective deposition rightly (44%), where always saying “no selectivity” gets 25. What follows comes from the same states as the rates above. The precursor's uptake is how often an empty site gains it for at least a second. Where the bound molecule stays that long, every collision is assumed to count, less any that a calculated saddle before that state turns back. Otherwise it's the collisions times the chance of its likeliest reaction that leaves its central atom there. It has a range where a product can fall back or carry that atom off, or where the whole molecule, if it ignored its neighbours, would fill most sites but leaves within a second, as the further step that uses that state up takes a second or no time. Where r²SCAN+rVV10 has a by-product leave within that second, its calculated exit is the further step, and gives no range. By our own criterion the inhibitor stays where a lone molecule takes the layer's form within 100 s at 100 Pa, and then can't return to the gas within a second. A form that loses an H to a metal, or an acidic one to a bare metallic nitride's N or a metal's adsorbed O (whose hop to the metal is assumed), stays instead unless it's over 0.2 eV uphill in free energy, with that H adsorbed or gone as H₂ at 0.1 Pa, and always where we lack the H's energy. The layer is then taken to be complete, unless heat removes one of its molecules, or takes one over the top of a scission on a metal (other than a β hydrogen's), within a second, which may only thin it, and the precursor then has no rate. Nor has it where a form that wouldn't last crosses such a top, or loses one of two fragments other than H, sooner than it returns to the gas. Otherwise, where no form stays the surface is taken to be clean, though a few molecules may still break there, and where only another form does, whose layer wasn't calculated, the precursor has no rate. A layer is full by our own cut-off on what a further molecule gains, and a missing molecule's site is as it was before the inhibitor came. Further bonds, cross-links and reactions of a molecule's leftover ligands are left out, and only a few sorts of loss were searched. A form that has given off a by-product is assumed not to return, though on a hydroxylated oxide it might, by taking a neighbouring OH's proton.", "the_inhibitor's_fate": {"oxidised TiN": {"r²SCAN+rVV10": ["doesn't stay by the paths that were found", "doesn't stay by the paths that were found", "doesn't stay by the paths that were found"], "rev-vdW-DF2": ["doesn't stay by the paths that were found", "doesn't stay by the paths that were found", "doesn't stay by the paths that were found"], "optB88-vdW": ["doesn't stay by the paths that were found", "doesn't stay by the paths that were found", "doesn't stay by the paths that were found"]}, "HfO₂": {"r²SCAN+rVV10": ["stays", "stays", "thins or decomposes"], "rev-vdW-DF2": ["stays", "thins or decomposes", "thins or decomposes"], "optB88-vdW": ["stays", "stays", "thins or decomposes"], "HSE06-D3(BJ)": ["stays", "stays", "thins or decomposes"], "ωB97M-V": ["stays", "stays", "thins or decomposes"]}}, "log10_of_the_precursor's_uptake_on_oxidised TiN_over_that_on_HfO₂": {"without the inhibitor": {"r²SCAN+rVV10": ["-1.5 to 0.0", "-2.2 to 0.0", "-2.6 to 0.0"], "rev-vdW-DF2": ["-2.8 to 0.0", "-3.2 to 0.0", "-3.3 to 0.1"], "optB88-vdW": ["-1.2 to 0.0", "-1.9 to 0.0", "-2.4 to 0.0"], "spread": [1.6, 1.3, 0.9]}}, "at_400_C": {"the inhibitor": "By r²SCAN+rVV10, on oxidised TiN the inhibitor doesn't stay by the paths that were found, and on HfO₂ it stays. On oxidised TiN the inhibitor would react in about 10^3.5 s, so a longer dose or a slightly lower barrier would leave some of it. On oxidised TiN the inhibitor's own barrier is rough, as its top is no saddle. On oxidised TiN that is the result of our closed, ordered layer of O, and a disordered oxide may well take the inhibitor up. On HfO₂ heat removes a better-held molecule of the layer in about 10^0 s (C₄H₁₂NOSi* + H* → C₄H₁₃NOSi, +2.6 eV). What that leaves can differ from the calculated gap. On HfO₂ one more molecule would still lower the free energy, by about 0.7 eV, so a real layer may be denser, and may block better. On HfO₂ each of its molecules keeps a reactive group on its Si, whose further reactions are left out. By rev-vdW-DF2, on HfO₂ it thins or decomposes.", "without the inhibitor": "By r²SCAN+rVV10, on oxidised TiN the precursor is taken up by reacting (O–H* + MoO₂Cl₂ → O–MoO₂Cl* + HCl), at about 10^2 s⁻¹, or at about 10^4 s⁻¹ if the product of another path (O–H* + MoO₂Cl₂ → O–MoOCl₂(OH)* (one of its paths)), which can fall back, is used up at once. On oxidised TiN that reaction may have an easier way than the one that is given, so the rate may be too low. On HfO₂ the precursor is taken up by reacting (O–H* + MoO₂Cl₂ → O–MoO₂Cl* + HCl), at very roughly 10^4 s⁻¹. On HfO₂ the top is approximate, so the rate is rough. Its calculated uptake is left undecided between the two by all 3 methods. It's over 1 s⁻¹ on both by all 3 methods."}}}